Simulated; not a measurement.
{"formula": "C18H6Ca3O12", "space_group": "R-3", "property": "surface energy and band edges", "of": {"face": "(1 0 -1 4)", "termination": "O (out of CaO), with HCO (out of H2C4O) at 0.34 Å, half a plane of C4O2 at 0.83 Å, HC3 (out of H2C4O) at 1.48 Å, Ca (out of CaO) at 1.70 Å and 2 C at 2.05 Å beneath it as cut"}, "method": {"name": "r²SCAN+rVV10 on a slab, with HSE06 for the band edges that are marked so", "program": "dft", "known_error": "In our tests on ten faces, ionisation energies were on average 0.4 eV off in HSE06 and 0.8 in r²SCAN, and up to 1.1 and 1.7 too low (MgO), and seven faces' affinities 0.3 and 0.4 eV off on average, and up to 0.9 and 1.2; the surface energy is untested."}, "notes": ["The band edges are the crystal's own, and leave out the face's states in the gap.", "The cut isn't flat, but goes round some atoms.", "The cut breaks 7.3 Ca–O (2.24 to 2.42 Å) bonds per nm², for the two new faces together.", "The slab is bare and stoichiometric. A learned potential (PET-OMat) chose its cut and starting positions, from which r²SCAN+rVV10 relaxed it, with its middle held. A reconstruction may have been missed.", "The remaining notes are on the crystal's structure and ground state.", "The gap in r²SCAN+rVV10 is typically 20 to 30% too narrow, by our tests."], "structure": {"cell": {"a": 8.981, "c": 18.837}, "sites": [["Ca", "3a", 0, 0, 0], ["Ca", "6c", 0, 0, 0.1757], ["H", "18f", 0.0162, 0.2832, 0.4117], ["C", "18f", 0.0037, 0.3559, 0.2471], ["C", "18f", 0.009, 0.1591, 0.409], ["C", "18f", 0.0091, 0.1597, 0.5906], ["O", "18f", 0.0005, 0.2182, 0.234], ["O", "18f", 0.0367, 0.8338, 0.0832]], "relaxed_in": "r²SCAN+rVV10", "starting_structure": "a measured one from the Crystallography Open Database", "slab": {"atoms": 195, "thickness_A": 20.1, "surface_cell": {"a": 8.98, "b": 12.12, "gamma": 90.0}}}, "values": {"surface_energy_J_per_m2": 0.56, "ionisation_energy_eV": 7.47, "electron_affinity_eV": 3.75, "ionisation_energy_hse06_eV": 7.91, "electron_affinity_hse06_eV": 3.39, "gap_at_face_eV": 2.31, "filled_surface_states_above_valence_top_eV": 1.4, "tensile_surface_stress_averaged_over_directions_N_per_m": -0.1, "outer_atoms_move_out_from_slab_middle_A": {"O": -0.53}}, "ground_state": {"method": "r²SCAN+rVV10", "program": "dft", "energy_above_hull_meV_per_atom": 171, "magnetic_order": "none"}, "run_times": {"this_property": ["The learned potential PET-OMat, first guess at the structure, which DFT may not use (39 atoms): 19 s on 4 vCPUs (AMD EPYC).", "The learned potential PET-OMat, screening and relaxations of candidate slabs, 4 runs: from 5.6 min (at most 128 atoms, 1 face) to 18 min (at most 128 atoms, 8 faces) on 16 vCPUs (AMD EPYC), summing to 45 min.", "r²SCAN+rVV10 relaxation in a fixed cell, 6 runs (4 k-points, cell with vacuum): from 33 s (117 atoms, 9 steps) to 4.4 min (234 atoms, 8 steps) on 16 vCPUs (Intel Xeon), summing to 14 min.", "r²SCAN+rVV10 single point, 12 runs: from 10 s (39 atoms, 36 k-points) to 2.5 min (234 atoms, 6 k-points, cell with vacuum) on 16 vCPUs (Intel Xeon), summing to 9.5 min.", "r²SCAN+rVV10 single point with band energies, 4 runs: from 6 s (39 atoms, 3×3×3 k-mesh, bands at 1 k-point) to 5.2 min (234 atoms, 6 k-points, bands at 17 k-points, cell with vacuum) on 16 vCPUs (Intel Xeon), summing to 10 min.", "r²SCAN+rVV10 single point with band energies (39 atoms, 16 k-points, bands at 1 k-point): 9 s on 4 vCPUs (Intel Xeon).", "HSE06 single point with band energies (39 atoms, 16 k-points, bands at 3 k-points): 30 s on 16 vCPUs (Intel Xeon).", "HSE06 single point, 3 runs (cell with vacuum): from 43 s (78 atoms, 4 k-points) to 2.8 min (156 atoms, 2 k-points) on 16 vCPUs (Intel Xeon), summing to 6.3 min.", "Together these used 23 vCPU-hours.", "These runs were for 3 cuts of its faces together."]}}